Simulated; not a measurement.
{"formula": "Co2AlSi2", "space_group": "P-3m1", "property": "surface energy and work function", "of": {"face": "(1 0 -1 0)", "termination": "half a plane of Al, with CoSi at 1.12 Å beneath it as cut"}, "method": {"name": "r²SCAN on a slab", "program": "dft", "known_error": "In our r²SCAN tests, work functions were 0.2 eV too low on average and up to 0.7 (37 faces of 16 crystals), and five elements' mean surface energies within 21% of measurement; compounds' are untested."}, "notes": ["The slab has no spin, so any moment that Co would take up at the face is left out.", "The surface stress is rough: in our test on one face of a metal, it went from 0.8 to 1.9 N/m with the mesh and the thickness.", "The cut leaves half of one plane on each side, and a face that ends in a whole plane can have very different values.", "The slab is bare and stoichiometric. A learned potential (PET-OMat) chose its cut and starting positions, from which r²SCAN relaxed it. A reconstruction may have been missed, and no other thickness was tried.", "The remaining notes are on the crystal's structure and ground state.", "A real form can lie above another if it is made at high pressure or temperature. DFT can also misrank two forms, as r²SCAN puts rutile above anatase, and hcp Co above bcc.", "r²SCAN puts the magnetic metals Cr, Fe and Co too low in energy beside many of their compounds, so one that has been made can seem unstable, most of all where that element is among its competing phases."], "structure": {"cell": {"a": 3.894, "c": 4.583}, "sites": [["Co", "2d", "1/3", "2/3", 0.1618], ["Al", "1a", 0, 0, 0], ["Si", "2d", "1/3", "2/3", 0.6519]], "relaxed_in": "r²SCAN", "starting_structure": "a calculated one from the Materials Project", "slab": {"atoms": 50, "thickness_A": 16.9, "surface_cell": {"a": 3.89, "b": 9.17, "gamma": 90.0}}}, "values": {"surface_energy_J_per_m2": 1.94, "work_function_eV": 4.22, "tensile_surface_stress_averaged_over_directions_N_per_m": 2.2, "outer_atoms_move_out_from_slab_middle_A": {"Al": 0.04}}, "ground_state": {"method": "r²SCAN", "program": "dft", "energy_above_hull_meV_per_atom": 31, "magnetic_order": "none"}, "notes_on_the_results": {"notes": ["The cut breaks 16.8 Al–Si (2.76 Å), 16.8 Co–Al (2.37 Å), 11.2 Co–Si (2.40 Å), 5.6 Co–Co (2.69 Å) and 5.6 Si–Si (2.64 Å) bonds per nm², for the two new faces together.", "Another cut of this face gives 1.94 J/m², as the mean of its two sides.", "The remaining notes are on the crystal's structure and ground state.", "The crystal lies 31 meV per atom above another structure of this formula, one from our own calculations in space group P3m1."]}, "run_times": {"this_property": ["The learned potential PET-OMat, first guess at the structure, which DFT may not use (5 atoms): 10 s on 4 vCPUs (Intel Xeon).", "The learned potential PET-OMat, screening and relaxations of candidate slabs, 4 runs (at most 112 atoms): from 14 s (1 face) to 2.1 min (13 faces) on 16 vCPUs, summing to 3.2 min.", "r²SCAN relaxation in a fixed cell, 4 runs (cell with vacuum): from 8 s (15 atoms, 100 k-points, 4 steps) to 4.0 min (50 atoms, 40 k-points, 5 steps) on 16 vCPUs (AMD EPYC), summing to 6.8 min.", "r²SCAN single point, 4 runs: from 22 s (5 atoms, 2,940 k-points) to 2.2 min (5 atoms, 3,360 k-points) on 4 vCPUs, summing to 5.1 min.", "r²SCAN single point, 4 runs: from 31 s (10 atoms, 1,680 k-points) to 66 s (25 atoms, 168 k-points, cell with vacuum) on 16 vCPUs, summing to 3.4 min.", "Together these used 3.9 vCPU-hours.", "These runs were for 4 cuts of its faces together."]}}